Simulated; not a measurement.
{"material": "amorphous Sb₁₇Ge₁₀Te₇₃", "family": "selector and phase-change alloys", "design": {"base": "Te", "second": "Sb", "second_percent": 17, "third": "Ge", "third_percent": 10, "fourth": null, "fourth_percent": 0}, "nominal_atomic_percent": {"Ge": 10.0, "Sb": 17.0, "Te": 73.0}, "method": "One cell of this glass, which learned potentials quenched from the melt and DFT then relaxed. One cell's values scatter about the glass's. The melts were cooled under a load, which was chosen to bring six trial glasses near their measured densities. So fast a quench leaves more disorder than a real glass has, and the composition may really crystallise or unmix. VASP then calculated the cells in r²SCAN+rVV10 at one k-point, without spin. A cell counts as relaxed if no force is over 0.15 eV/Å. A learned potential proposes how the ions follow a strain or a field, and directions in which it slides are pinned. That can leave one cell's modulus a fifth too high. The moduli are Voigt's averages, an upper bound. Neighbours are counted within 0.4 Å of the sum of their covalent radii but not across four-membered rings, and their means are over the atoms. The mean bond length averages each kind of bond's median. The formation energy is from the elements' crystals and molecules, whose runs had their own cutoff and k-meshes, with no correction. The electrons' responses are plain r²SCAN's. The spectrum is of independent electrons on a finer mesh, with the empty bands raised by HSE06's shift. Tauc's line is fitted where α is 100,000 to 400,000 per cm. The index is at 1550 nm, from that spectrum alone. The index leaves out the defects' absorption, below the Tauc gap or under 0.25 eV in r²SCAN. A nearly gapless cell's index can be a fifth from the others'.", "check_against_measurements": {"summary": "Against measurements on chalcogenide films and glasses, this method's mean error, and its root-mean-square error in a change, were: density 3% low and 4% (32 cases, and 1 with no value); Young's modulus 14% low and 20% (32 cases); index 7% high and 11% (18 cases); dielectric constant κ 4% high and 24% (8 cases, and 2 with no value); Tauc gap 22% low and 29% (27 cases). Over amorphous materials of all sorts, they were 1% high and 2% for 50 bond lengths, and 1% high and 13% for 53 coordination numbers. Between like materials the Tauc gap did no better than predicting no change. There were too few cases to judge dielectric constant κ. No formation energy or thermal conductivity was compared.", "properties": {"density": {"bar": "met", "least_change_taken_as_resolved": "10%"}, "Young's modulus": {"bar": "missed, with an error in a change of 20%, against a bar of 13% and 44% for predicting no change", "least_change_taken_as_resolved": "22%"}, "refractive index": {"bar": "missed, with an error in a change of 11%, against a bar of 3.5% and 22% for predicting no change", "least_change_taken_as_resolved": "13%"}, "mean bond length": {"bar": "missed, with an error in a change of 2.7% among films, against a bar of 2% and 22% for predicting no change", "least_change_taken_as_resolved": "4%"}, "mean coordination number": {"bar": "missed, with an error in a change of 13% (15% among films), against a bar of 10% and 69% for predicting no change", "least_change_taken_as_resolved": "17%"}}, "failed": {"Tauc gap, between like materials": "an error in a change of 29%, against a bar of 9% and 24% for predicting no change"}}, "atoms_in_the_cell": {"Ge": 10, "Sb": 18, "Te": 75}, "density_g_per_cm3": 5.619, "youngs_modulus_gpa": 19.751, "mean_coordination": 2.544, "mean_bond_length_angstrom": 2.792, "formation_energy_ev_per_atom": 0.05, "bulk_modulus_gpa": 17.456, "shear_modulus_gpa": 7.53, "failures": [], "structure_from_the_learned_potential": {"cubic_cell_side_angstrom": 15.231, "positions_angstrom": {"Ge": [[13.012, 14.064, 1.2], [14.125, 4.85, 5.585], [6.607, 5.375, 8.364], [4.392, 8.83, 2.315], [9.12, 8.195, 1.617], [1.336, 4.289, 13.664], [6.878, 14.398, 13.476], [10.382, 5.789, 7.601], [7.685, 9.15, 8.492], [7.43, 14.196, 3.924]], "Sb": [[2.663, 7.935, 12.326], [7.423, 10.488, 12.187], [2.253, 0.416, 11.545], [3.039, 4.07, 6.507], [11.449, 6.497, 3.887], [12.658, 6.797, 13.2], [15.129, 14.193, 4.748], [5.607, 4.452, 2.401], [1.811, 10.856, 3.939], [8.128, 2.121, 7.683], [9.435, 3.999, 11.152], [4.852, 10.227, 6.592], [3.748, 1.047, 3.419], [13.311, 4.059, 10.491], [0.839, 1.244, 7.972], [14.017, 13.172, 8.65], [13.619, 13.231, 12.616], [5.346, 5.457, 14.332]], "Te": [[8.325, 4.777, 13.985], [5.339, 7.025, 11.942], [11.673, 4.044, 5.716], [3.167, 3.246, 1.678], [9.594, 1.225, 11.77], [4.831, 6.746, 3.946], [13.339, 0.451, 3.127], [1.409, 1.697, 4.948], [13.409, 10.111, 10.184], [2.644, 14.157, 7.946], [14.256, 9.491, 12.809], [4.196, 6.216, 8.084], [9.74, 12.651, 6.77], [1.639, 13.492, 2.342], [8.908, 12.769, 13.071], [3.647, 2.111, 8.493], [2.356, 8.705, 6.044], [4.668, 11.118, 3.589], [15.205, 5.774, 11.938], [1.966, 9.174, 1.489], [5.355, 9.752, 9.453], [5.436, 14.331, 5.636], [14.985, 8.11, 9.141], [6.903, 12.876, 7.531], [8.218, 1.269, 14.257], [10.67, 12.974, 1.068], [5.18, 13.892, 0.156], [8.277, 6.886, 9.69], [14.876, 3.708, 3.285], [11.998, 8.809, 1.802], [5.055, 2.835, 13.254], [6.337, 8.284, 0.646], [14.026, 7.337, 0.52], [15.084, 2.318, 14.559], [0.306, 4.432, 7.755], [9.897, 9.233, 11.651], [7.946, 14.707, 9.666], [7.791, 11.713, 3.238], [2.423, 6.038, 0.034], [2.176, 9.305, 9.849], [2.909, 3.655, 11.698], [9.593, 0.064, 4.904], [10.577, 11.6, 3.496], [1.417, 11.877, 6.928], [1.744, 0.343, 14.35], [12.66, 4.519, 1.526], [7.621, 10.701, 14.99], [12.437, 0.029, 14.163], [14.884, 0.888, 10.677], [5.628, 14.528, 11.193], [6.669, 0.43, 1.822], [10.901, 2.326, 1.302], [9.622, 10.761, 9.273], [12.362, 11.139, 14.268], [7.246, 8.804, 5.986], [11.936, 3.865, 13.0], [10.705, 2.315, 8.887], [12.564, 11.348, 6.927], [13.335, 0.093, 6.961], [2.065, 12.798, 11.036], [5.573, 2.817, 4.829], [13.711, 11.524, 4.344], [1.746, 6.491, 4.308], [6.731, 3.263, 9.935], [12.15, 6.509, 9.755], [11.761, 13.362, 10.484], [8.837, 5.895, 2.877], [10.713, 8.081, 6.177], [14.301, 7.378, 5.119], [8.996, 2.416, 3.297], [7.966, 4.733, 6.217], [2.21, 12.026, 13.714], [4.11, 10.078, 13.419], [14.763, 12.142, 0.952], [9.653, 7.223, 14.317]]}}, "structure_relaxed_by_dft": {"cubic_cell_side_angstrom": 15.454, "positions_angstrom": {"Ge": [[13.214, 14.21, 1.251], [14.325, 4.888, 5.828], [6.848, 5.454, 8.258], [4.537, 8.92, 2.135], [9.513, 8.484, 1.522], [1.386, 4.159, 13.827], [7.093, 14.661, 13.915], [10.623, 5.625, 7.538], [7.624, 9.279, 8.539], [7.485, 14.592, 3.983]], "Sb": [[2.677, 8.01, 12.456], [7.504, 10.925, 12.259], [2.236, 0.177, 11.64], [3.083, 4.165, 6.53], [11.68, 6.631, 3.912], [12.794, 6.591, 13.281], [15.121, 14.309, 5.034], [5.588, 4.593, 2.396], [1.94, 11.053, 3.676], [8.311, 2.077, 7.891], [9.77, 4.0, 11.32], [4.855, 10.488, 6.601], [3.771, 1.165, 3.576], [13.587, 3.935, 10.696], [1.006, 1.299, 8.149], [14.133, 13.406, 8.89], [13.785, 13.169, 12.884], [5.472, 5.573, 14.511]], "Te": [[8.544, 5.103, 14.144], [5.305, 6.999, 12.055], [11.9, 3.977, 5.593], [3.122, 3.347, 1.73], [9.618, 1.154, 12.028], [4.777, 6.894, 3.844], [13.446, 0.775, 2.882], [1.399, 1.521, 5.118], [13.594, 10.119, 10.303], [2.821, 14.381, 8.07], [14.233, 9.285, 12.988], [4.513, 6.368, 7.731], [9.369, 13.315, 6.912], [1.794, 13.802, 2.414], [9.101, 13.057, 13.36], [3.693, 2.306, 8.596], [2.391, 8.976, 6.0], [4.803, 11.161, 3.508], [0.04, 5.636, 12.084], [2.129, 9.416, 1.305], [5.282, 9.918, 9.469], [5.363, 14.608, 5.601], [15.018, 7.975, 9.345], [6.73, 13.298, 7.754], [8.358, 1.395, 14.578], [10.944, 12.998, 1.266], [5.423, 14.169, 0.414], [8.384, 7.038, 9.649], [15.429, 4.03, 3.525], [12.285, 9.041, 2.16], [5.253, 2.909, 13.48], [6.514, 8.408, 0.525], [14.262, 7.464, 0.899], [15.438, 2.197, 14.824], [0.302, 4.448, 7.975], [9.863, 9.47, 11.656], [7.936, 15.108, 10.019], [8.008, 12.186, 3.053], [2.474, 5.928, 15.419], [2.204, 8.699, 9.704], [3.046, 3.517, 11.932], [9.564, 0.269, 5.084], [10.644, 11.932, 3.858], [1.199, 12.558, 6.733], [1.771, 0.12, 14.457], [13.467, 4.926, 1.586], [7.642, 10.874, 15.079], [12.526, 15.203, 14.365], [15.107, 0.987, 10.87], [5.71, 14.98, 11.718], [6.737, 0.687, 1.922], [11.395, 2.033, 1.412], [9.438, 11.02, 9.328], [12.598, 11.093, 14.557], [7.282, 9.186, 5.97], [12.094, 3.47, 13.094], [10.9, 2.335, 9.056], [12.61, 11.422, 7.445], [13.411, 0.021, 7.079], [1.929, 12.834, 11.138], [5.509, 3.049, 4.89], [13.904, 11.528, 5.005], [1.629, 6.624, 4.364], [6.843, 3.436, 9.937], [11.908, 6.357, 10.499], [11.932, 13.48, 10.754], [9.114, 6.176, 2.729], [10.843, 8.02, 6.255], [14.51, 7.451, 5.411], [9.384, 2.572, 3.216], [8.364, 4.629, 6.239], [2.132, 12.08, 13.818], [4.128, 10.234, 13.346], [15.142, 12.459, 1.136], [9.925, 7.516, 14.304]]}}, "run_times": ["melt and quench on a learned NEP in LAMMPS, and an anneal on PET-MAD-S 1.6, 6 runs (97 to 103 atoms): 700 to 1,201 s each on 4 vCPUs (AMD EPYC).", "r²SCAN+rVV10 relaxation in VASP, 5 runs (97 to 103 atoms): 1,228 to 2,811 s each on 16 vCPUs (AMD EPYC, Intel Xeon).", "r²SCAN response to a field in VASP (97 atoms): 3,046 s on 16 vCPUs (AMD EPYC).", "r²SCAN+rVV10 force constants in VASP (97 atoms): 508 s on 16 vCPUs (Intel Xeon).", "r²SCAN+rVV10 elastic constants in VASP, 5 runs (97 to 103 atoms): 1,137 to 2,462 s each on 16 vCPUs (AMD EPYC, Intel Xeon).", "HSE06 levels in VASP, 3 runs (97 to 103 atoms): 203 to 359 s each on 16 vCPUs (AMD EPYC, Intel Xeon).", "r²SCAN optical spectrum in VASP, 3 runs (97 to 103 atoms): 522 to 948 s each on 16 vCPUs (AMD EPYC, Intel Xeon).", "r²SCAN response to a field in VASP, with no result, 2 runs: 118 to 10,647 s each on 16 vCPUs (AMD EPYC)."]}